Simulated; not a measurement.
{"formula": "Ba3Mn2TiO9", "space_group": "P6_3/mmc", "property": "effective masses", "method": {"name": "r²SCAN+U without spin–orbit coupling or phonons, as the bare bands' conductivity masses, averaged over each edge's carriers at 300 K", "program": "The DFT code and BoltzTraP2 26.3.1"}, "notes": ["A carrier's mass is the harmonic mean over directions.", "The distance to the next band is the least at one k-point, among the states within 0.1 eV of the edge.", "The moments are held in their order, which a real crystal may have lost at 300 K. Another order, even of nearly the same energy, can halve or double a heavy mass.", "These masses can depend strongly on the U, and with the same U two codes differed by a quarter in one of our tests. Real carriers in such a crystal may hop as small polarons, which are left out.", "The remaining notes are on the crystal's structure and ground state.", "In our tests on oxides, the gap in r²SCAN with a U missed measured ones by 0.5 eV on average, and was about as often too wide as too narrow.", "r²SCAN+U can choose the wrong magnetic order, or give one to a crystal that really has none."], "caution": "Some of these results are doubtful; see the notes after them.", "structure": {"cell": {"a": 5.649, "c": 13.778}, "sites": [["Ba", "2b", 0, 0, 0.25], ["Ba", "4f", "1/3", "2/3", 0.0914], ["Mn", "4f", "1/3", "2/3", 0.657], ["Ti", "2a", 0, 0, 0], ["O", "6h", 0.5214, 0.0428, 0.25], ["O", "12k", 0.1676, 0.3352, 0.5815]], "relaxed_in": "r²SCAN+U (U = 1.7 eV on Mn and 1.4 eV on Ti)", "starting_structure": "a guess, made by putting other elements into another crystal's structure, and relaxing or resizing it with learned potentials"}, "values": {"electron_mass_mₑ": 12, "electron_masses_by_direction_mₑ": {"in the ab plane": 13, "along c": 12}, "electron_density_of_states_mass_mₑ": 13, "effective_density_of_conduction_states_at_300_K_per_cm3": 1.2e+21, "conduction_bottom_at": "Γ", "distance_to_the_next_conduction_band_of_its_spin_eV": 0.0, "hole_mass_mₑ": 2.1, "hole_masses_by_direction_mₑ": {"in the ab plane": 1.9, "along c": 2.6}, "hole_density_of_states_mass_mₑ": 1.9, "effective_density_of_valence_states_at_300_K_per_cm3": 6.5e+19, "valence_top_at": "Γ", "distance_to_the_next_valence_band_of_its_spin_eV": 0.0}, "ground_state": {"method": "r²SCAN+U", "program": "dft", "energy_above_hull_meV_per_atom": 4, "magnetic_order": "antiferromagnetic"}, "notes_on_the_results": {"notes": ["Two bands of one spin meet at the conduction bottom, to within 5 meV."], "on_the_method": {"known_error": "We have no test on magnets or on bands as narrow as its electrons', whose masses depend strongly on the functional and the U, and whose real carriers often hop as small polarons."}}, "run_times": {"this_property": ["r²SCAN+U single point with band energies, 6 runs (30 atoms, 147 k-points, spin-polarised): from 29 s (bands at 10 k-points) to 3.7 min (bands at 320 k-points) on 16 vCPUs (AMD EPYC), summing to 11 min.", "BoltzTraP2, band interpolation and Boltzmann transport (30 atoms, 34 bands, 187 irreducible k-points): 16 s on 4 vCPUs (AMD EPYC).", "Together these used 2.9 vCPU-hours."]}}